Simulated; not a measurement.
{"formula": "Y8P3NS4", "space_group": "R-3m", "property": "relaxed structure and formation energy", "method": {"name": "r²SCAN", "program": "dft", "known_error": "On compounds other than oxides and halides in our tests, it missed measured formation enthalpies by 0.06 eV per atom and volumes by 1.6% on average. Its competing phases and elements may have used any of our builds. Put on one zero, their energies agreed within 0.13 meV per atom in nine of ten, but about one magnetic run in fifty ended in another state."}, "notes": ["A learned potential took the relaxation's first steps, and DFT finished it. No distortion of lower symmetry was looked for, except any that an order of spins or orbitals brings, so the crystal may be unstable against one.", "The hull is built from a list of measured and predicted phases of these elements, in the same method. Most of those were relaxed by a learned potential and then loosely by DFT, which in a few left the potential's cell as it was.", "In our tests the cohesive energies of 22 transition metals missed by 0.4 eV per atom on average, and a compound carries its elements' errors in proportion.", "The states at the Fermi level are averaged over about 0.1 eV.", "A label such as Y1 counts that element's sites, in the structure's order.", "Our list of phases has no other structure of this formula, so none was compared."], "structure": {"cell": {"a": 7.786, "c": 19.241}, "sites": [["Y", "6c", 0, 0, 0.2475], ["Y", "18h", 0.1569, 0.8431, 0.576], ["P", "9d", 0.5, 0, 0.5], ["N", "3b", 0, 0, 0.5], ["S", "3a", 0, 0, 0], ["S", "9e", 0.5, 0, 0]], "relaxed_in": "r²SCAN", "before_relaxation": {"source": "a calculated one from the Alexandria database", "space_group": "R-3m", "cell": {"a": 7.797, "c": 19.303}, "sites": [["Y", "6c", 0, 0, 0.2474], ["Y", "18h", 0.1571, 0.8429, 0.576], ["P", "9d", 0.5, 0, 0.5], ["N", "3b", 0, 0, 0.5], ["S", "3a", 0, 0, 0], ["S", "9e", 0.5, 0, 0]]}}, "values": {"formation_energy_eV_per_atom": -2.085, "energy_above_hull_meV_per_atom": 54, "cohesive_energy_eV_per_atom": 5.82, "band_gap_eV": 0.0, "states_at_fermi_level_per_eV_per_atom": 0.27, "unenhanced_sommerfeld_coefficient_mJ_per_K2_per_mol_of_atoms": 0.64, "density_g_per_cm3": 4.67, "volume_Å3_per_atom": 21.04, "magnetic_order": "none", "dimensions_of_bonding": 3, "is_polar": false, "nearest_neighbours_Å": {"Y–N": 2.57, "Y–P": 2.73, "Y–S": 2.79}, "neighbours": {"Y1": "3 P at 2.73 Å and 3 S at 2.79 Å [YP₃S₃ octahedron]", "Y2": "1 N at 2.57 Å, 2 P at 2.74 Å, 3 S (2 at 2.80 and 1 at 2.95 Å) and 4 Y (2 at 3.61 and 2 at 3.66 Å) [YNP₂S₃ octahedron, angles 85 to 94°]", "P": "6 Y (2 at 2.73 and 4 at 2.74 Å)", "N": "6 Y at 2.57 Å", "S1": "6 Y at 2.95 Å", "S2": "6 Y (2 at 2.79 and 4 at 2.80 Å)"}, "lowest_mixture_of_other_formulas": [{"formula": "Y2PS", "space_group": "R-3m", "share_of_atoms": 0.5, "formation_energy_eV_per_atom": -2.142, "structure_is_from": "the Materials Project"}, {"formula": "Y3PS2", "space_group": "Immm", "share_of_atoms": 0.375, "formation_energy_eV_per_atom": -2.194, "structure_is_from": "Alexandria"}, {"formula": "YN", "space_group": "Fm-3m", "share_of_atoms": 0.125, "formation_energy_eV_per_atom": -1.959, "structure_is_from": "the Materials Project"}], "energy_above_that_mixture_meV_per_atom": 54}, "notes_on_the_results": {"notes": ["Through its 3 P and 3 S, Y1 shares edges with 12 Y, and corners with 6 Y (Y–P/S–Y 180°). Through its 2 P, 1 N and 3 S, Y2 shares edges with 12 Y, and corners with 6 Y (Y–N/P/S–Y 180°).", "The formation energy is relative to hcp Y (ferromagnetic in r²SCAN, unlike the real metal; the moments lower that metal by about 40 meV per Y atom), black P (measured enthalpies usually start from red P or else from white P, which lies higher), N₂ molecules and orthorhombic S₈.", "No lower state came from starting with parallel spins."]}, "run_times": {"relaxation_and_ground_state": ["The learned potential PET-MAD, first guess at the structure, which DFT may not use (16 atoms): 12 s on 4 vCPUs (AMD EPYC).", "r²SCAN single point, 4 runs (16 atoms): from 9 s (100 k-points, light settings) to 19 s (100 k-points, spin-polarised, light settings) on 4 vCPUs (AMD EPYC), summing to 60 s.", "r²SCAN single point (16 atoms, 9×9×9 k-mesh): 13 s on 16 vCPUs (AMD EPYC).", "r²SCAN relaxation (16 atoms, 5×5×5 k-mesh, 4 steps): 12 s on 16 vCPUs (AMD EPYC).", "r²SCAN single point with band energies (16 atoms, 5×5×5 k-mesh, bands at 101 k-points): 14 s on 16 vCPUs (AMD EPYC).", "Together these used 15 vCPU-minutes."]}}